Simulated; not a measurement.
{"formula": "Rb3AsO3", "space_group": "P2_13", "property": "relaxed structure and formation energy", "method": {"name": "r²SCAN", "program": "dft", "known_error": "On oxides and halides in our tests, it missed measured formation enthalpies by 0.07 eV per atom and volumes by 1% on average. Its competing phases and elements may have used any of our builds. Put on one zero, their energies agreed within 0.13 meV per atom in nine of ten, but about one magnetic run in fifty ended in another state."}, "notes": ["A learned potential took the relaxation's first steps, and DFT finished it. No distortion of lower symmetry was looked for, except any that an order of spins or orbitals brings, so the crystal may be unstable against one.", "The hull is built from a list of measured and predicted phases of these elements, in the same method. Most of those were relaxed by a learned potential and then loosely by DFT, which in a few left the potential's cell as it was.", "A label such as Rb1 counts that element's sites, in the structure's order.", "The formation energy is relative to bcc Rb, black As (not its usual form) and O₂ molecules.", "Our list of phases has no other structure of this formula, so none was compared.", "The gap in r²SCAN is typically 20 to 30% too narrow, by our tests."], "values": {"formation_energy_eV_per_atom": -1.681, "energy_above_hull_meV_per_atom": 0, "cohesive_energy_eV_per_atom": 3.63, "band_gap_eV": 3.84, "gap_is_direct": true, "least_direct_gap_eV": 3.84, "density_g_per_cm3": 4.03, "volume_Å3_per_atom": 22.31, "magnetic_order": "none", "dimensions_of_bonding": 3, "is_polar": false, "nearest_neighbours_Å": {"As–O": 1.77, "Rb–O": 2.78}, "neighbours": {"Rb1": "3 O at 2.78 Å [RbO₃, with angles of 89°]", "Rb2": "6 O (3 at 2.85 and 3 at 3.02 Å)", "Rb3": "6 O (3 at 2.87 and 3 at 2.98 Å), 7 Rb (1 at 3.58, 3 at 3.80 and 3 at 3.82 Å) and 4 As (3 at 3.59 and 1 at 4.13 Å)", "As": "3 O at 1.77 Å and 11 Rb at 3.35 to 4.13 Å", "O": "1 As at 1.77 Å and 5 Rb at 2.78 to 3.02 Å"}, "lowest_mixture_of_other_formulas": [{"formula": "Rb3AsO4", "space_group": "Pnma", "share_of_atoms": 0.857, "formation_energy_eV_per_atom": -1.857, "structure_is_by_analogy": true}, {"formula": "Rb3As", "space_group": "P6_3/mmc", "share_of_atoms": 0.143, "formation_energy_eV_per_atom": -0.401, "structure_is_from": "the Materials Project"}], "energy_above_that_mixture_meV_per_atom": -32}, "structure": {"cell": {"a": 8.549}, "sites": [["Rb", "4a", 0.0231, 0.0231, 0.0231], ["Rb", "4a", 0.2759, 0.2759, 0.2759], ["Rb", "4a", 0.7811, 0.7811, 0.7811], ["As", "4a", 0.5022, 0.5022, 0.5022], ["O", "12b", 0.0053, 0.2, 0.4561]], "relaxed_in": "r²SCAN", "before_relaxation": {"source": "a guess, made by putting other elements into another crystal's structure, and relaxing or resizing it with learned potentials", "space_group": "P2_13", "cell": {"a": 8.553}, "sites": [["Rb", "4a", 0.0218, 0.0218, 0.0218], ["Rb", "4a", 0.2743, 0.2743, 0.2743], ["Rb", "4a", 0.7808, 0.7808, 0.7808], ["As", "4a", 0.5008, 0.5008, 0.5008], ["O", "12b", 0.0044, 0.2013, 0.4572]]}}, "notes_on_the_results": {"notes": ["The relaxed crystal is itself among the listed phases, one built by analogy with a form of Rb₃BiO₃.", "No moments survive from a start with parallel spins.", "The band gap is direct, at a point near k = (0.5, 0.5, 0.43). Here k is in the reciprocal axes of the conventional cell."]}, "run_times": {"relaxation_and_ground_state": ["The learned potential PET-MAD, first guess at the structure, which DFT may not use (28 atoms): 9 s on 4 vCPUs (Intel Xeon).", "r²SCAN single point, 2 runs (28 atoms): 30 s (54 k-points) and 46 s (3×3×3 k-mesh, spin-polarised) on 4 vCPUs (Intel Xeon).", "r²SCAN relaxation (28 atoms, 3×3×3 k-mesh, 5 steps): 13 s on 16 vCPUs (Intel Xeon).", "r²SCAN single point with band energies, 3 runs (28 atoms, 3×3×3 k-mesh): from 16 s (bands at 16 k-points) to 41 s (bands at 38 k-points) on 16 vCPUs (Intel Xeon), summing to 77 s.", "Together these used 30 vCPU-minutes."]}}